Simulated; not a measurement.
{"reaction": "[Al(H₂O)₆]³⁺ + C₆H₁₂NO₄⁻ ⇌ [Al(C₆H₁₃NO₄)(OH)(H₂O)₄]²⁺ + H₂O", "what": "Binding of C₆H₁₂NO₄⁻, to give Al(III) with 1 × bicinate, at a net charge of +2", "ligand": {"name": "bicinate", "as_a_neutral_molecule": "C₆H₁₃NO₄", "SMILES_without_its_movable_protons,_and_with_its_donors_numbered": "[N:1](CC[O-:4])(CC[O-:5])CC([O-:2])=[O:3]"}, "about": "An equilibrium in water at 25 °C and infinite dilution, of the sort that decides what wet etches, cleans and polishes dissolve and keep in solution. A complex here has one central atom, and is given in its lowest form found, with whatever number of bound waters that has. Ions and ligands are crossed to fill series, so many of these species would really precipitate, polymerise or react further, or form too slowly to be seen, and none of that is considered.", "series": ["Binding of C₆H₁₂NO₄⁻, to give M(III) with 1 × bicinate, at a net charge of +2", "Binding of L, with a charge of −1, to give Al(III) with 1 × L, at a net charge of +2", "Binding of C₆H₁₂NO₄⁻, to give Al(III) with n × bicinate, at a net charge of +3 − n"], "method": {"solvent": "There are two models of the water, both inside a continuum. The fuller one gives each solute 12 explicit outer waters, beyond any that are bound to its centre. The other has no outer waters. The continuum has no hydrogen bonds, and hydrates small or highly charged ions too weakly, so without outer waters a reaction that neutralises charge is often too favourable by many powers of ten.", "structures": "The learned potential OrbMol-v2, with a cheap continuum and corrections from DFT, searched the number of bound waters, the donors, the protons' places, the shape and the conformation. The lowest forms were then relaxed in B3LYP-D4 by PySCF, in C-PCM water with SMD's radii, with def2-SVP on H to F, def2-TZVP on heavier atoms (less the main groups' f functions), and diffuse functions on N, chalcogens and halogens. They were ranked by their free energy in ωB97M-V, the main method, less 8 kJ/mol for each bound water, which is our estimate of its gain from outer waters. The lowest was given outer waters, as were any close second and any likely form with one or two more bound waters, which may last only among outer ones. The lowest of those was then taken, by that method and the potential's vibrations, or by DFT's own where those were in doubt. It's used in every method. The model with no outer waters uses the form from which that cluster was begun, which needn't be its own lowest. Except under its clusters, a species is described below as it is with no outer waters.", "outer_waters": "The learned potential searched about 250 arrangements of the outer waters on that form, and B3LYP-D4 relaxed the whole of the likeliest cluster in which the solute keeps its protons and ligands. Its vibrations are from one-sided differences of DFT's forces, less the potential's estimate of their anharmonic error. A solute X has the chemical potential of X(H₂O)₁₂, less that of (H₂O)₁₂ at a twelfth of the liquid's concentration. One minimum so stands for the liquid's many arrangements. Bound waters may come off as it relaxes, which leaves more than 12 outer ones, and those further ones are subtracted at water's own chemical potential. The solute's conformation isn't searched again among the waters, so it may keep an inner hydrogen bond that they would really open. A free ligand, or an ion with only water's ligands, usually has the mean of two or three independent searches. Any CCSD(T) value with outer waters is ωB97M-V's, plus what CCSD(T) changes in the reaction without them, in which each proton is for this counted as H₃O⁺ less H₂O. There is none if a species has another form among the waters.", "free_energies": "All methods share the terms for nuclear motion: a rigid rotor with B3LYP-D4's unscaled harmonic vibrations, from differences of its forces, with Grimme's free-rotor entropy for modes under about 100 cm⁻¹. Small imaginary wavenumbers, which waters' nearly free turns often give, count as real. The terms include the spin's multiplicity and the symmetry number, which for a complex and its clusters is that of its donors on the nearest ideal polyhedron, halved if it's chiral and its ligand isn't. A linear complex has the whole molecule's, if that is larger. Other forms, conformers and orbital degeneracy aren't counted. Solutes are at 1 mol/L, and water is the pure liquid.", "energies": "Final energies are single points by PySCF, in the def2-TZVPD basis with density fitting, in SMD's continuum of water at 25 °C, with SMD18's radii for Br and I and at least 2 Å for each metal. Elements past Kr have def2's scalar-relativistic core potentials, and there is no other relativity, no spin–orbit coupling and no counterpoise correction. The second continuum is C-PCM, with 1.2 times the van der Waals radii (1.32 Å for H, and at least 2.4 Å for metals) and no surface tensions. The values in a vacuum are on the same structures. There most ions with two or more negative charges don't bind their last electrons, which only the basis holds in.", "water": "With outer waters, a water molecule's chemical potential is the step from (H₂O)₁₂ to (H₂O)₁₃, by the means of about 16 searches of each. Without them, it's that of one molecule in the continuum, at 55.34 mol/L.", "properties": "Charges, spins and Wiberg's bond orders are of ωB97M-V's orbitals in SMD, in intrinsic atomic orbitals that are built on the free atoms' Hartree–Fock orbitals. The frontier levels are that calculation's too, where the lowest empty one is often a diffuse state, and the dipole is about the centre of mass.", "tests": "Of 464 species that were searched again with twice the starts, 13 came out over 14 kJ/mol lower with outer waters, which is 2.5 powers of ten in a constant, and 13 as much higher. The largest fall was 25 kJ/mol. Of 925 searches of outer waters on ions that had several, 1 ended over 25 kJ/mol above their middle one, or the lower of two. Such a stray is left out, but wouldn't be noticed in a complex with a ligand, which nearly always has only one. In 189 reactions with no outer waters, ωB97M-V/def2-QZVPPD was 2.9 kJ/mol from the main method on average (4.2% of their free energies' mean size). In 189 reactions with no outer waters, ωB97M-V by Psi4 was 0.9 kJ/mol from the main method on average (1.3% of their free energies' mean size).", "runs": "The runs below include those on rival forms, whose warnings needn't apply to the forms that are used."}, "results": [{"model": "with 12 outer waters", "equation": "[Al(H₂O)₆]³⁺ + C₆H₁₂NO₄⁻ ⇌ [Al(C₆H₁₃NO₄)(OH)(H₂O)₄]²⁺ + H₂O", "known_error": "Against 553 binding constants that were measured, or follow from measured constants, ωB97M-V's values with 12 outer waters were 2.5 powers of ten off on average (50% of their mean size), with a mean error of +1.8. The other methods' average misses were: PBE0-D3(BJ) 3.3, r²SCAN-D4 2.9, CCSD(T) 2.5 (on 131). Between like-charged cases that differ only in the ion or the ligand, the 2741 changes were off by 67% of their measured mean size, and 92% of the 1754 of a power of ten or more had the right sign. Within one oxidation state, the 2708 changes were off by 67% of their measured mean size, and 92% of the 1736 of a power of ten or more had the right sign. The check of ωB97M-V, whose marks were 2 powers of ten, 50% and 85%, was missed. For the 80 with a ligand that we class, like this one, as binding by three or more donors, the mean error was +6.2, with a standard deviation of 4.0. For the 51 with this case's charges, the mean error was +0.3, with a standard deviation of 2.1. For the 10 with this ion, the mean error was +3.8, with a standard deviation of 4.7. Too few have this ligand to give an error for those.", "scatter": "Independent searches of one solute's outer waters scatter by about 6 kJ/mol, which here is a standard deviation of about 1.3 in the value.", "log₁₀ K of binding": {"ωB97M-V": 10.3, "PBE0-D3(BJ)": 10.8, "r²SCAN-D4": 11.1}, "agreement": "The 3 methods agree in sign, and span 0.8, or 8% of ωB97M-V's value. They share the structures and the model of the water, whose errors aren't in that spread."}, {"model": "with no outer waters", "equation": "[Al(H₂O)₆]³⁺ + C₆H₁₂NO₄⁻ ⇌ [Al(C₆H₁₃NO₄)(OH)(H₂O)₄]²⁺ + H₂O", "known_error": "Against 553 binding constants that were measured, or follow from measured constants, ωB97M-V's values with no outer waters were 9.3 powers of ten off on average (185% of their mean size), with a mean error of +9.3. The other methods' average misses were: PBE0-D3(BJ) 10.0, r²SCAN-D4 10.1, LC-ωPBE-D3(BJ) 10.4, CCSD(T) 9.1 (on 188). Between like-charged cases that differ only in the ion or the ligand, the 2741 changes were off by 121% of their measured mean size, and 93% of the 1754 of a power of ten or more had the right sign. Within one oxidation state, the 2708 changes were off by 120% of their measured mean size, and 93% of the 1736 of a power of ten or more had the right sign. The check of ωB97M-V, whose marks were 2 powers of ten, 50% and 85%, was missed. For the 80 with a ligand that we class, like this one, as binding by three or more donors, the mean error was +16.8, with a standard deviation of 9.9. For the 51 with this case's charges, the mean error was +10.5, with a standard deviation of 5.4. For the 10 with this ion, the mean error was +20.4, with a standard deviation of 11.9. Too few have this ligand to give an error for those.", "log₁₀ K of binding": {"ωB97M-V": 19.9, "PBE0-D3(BJ)": 20.2, "r²SCAN-D4": 20.2, "LC-ωPBE-D3(BJ)": 20.2}, "agreement": "The 4 methods agree in sign, and span 0.3, or 2% of ωB97M-V's value. They share the structures and the model of the water, whose errors aren't in that spread.", "in_another_continuum": {"ωB97M-V in C-PCM": 27.8}}], "free_energy's_parts_kJ_per_mol": {"ωB97M-V energy in a vacuum": -1527.6, "ωB97M-V SMD solvation": 1385.7, "B3LYP-D4 nuclear motion, with spin and symmetry": 28.0, "total with no outer waters": -113.8, "ωB97M-V change to the model with outer waters": 54.8, "total with 12 outer waters": -59.0}, "species": [{"species": "[Al(H₂O)₆]³⁺", "spin": "singlet", "coordination_number": 6, "shape": "octahedral", "bonds_to_the_centre": [{"donor": "H₂O", "B3LYP-D4_lengths_Å": [1.901, 1.901, 1.902, 1.902, 1.902, 1.903], "ωB97M-V_bond_orders": [0.38, 0.38, 0.38, 0.38, 0.37, 0.38]}], "ωB97M-V_charges_e": {"Al": 1.6, "H₂O, on average": 0.23}, "most_positive_proton": {"on": "O", "ωB97M-V_charge_e": 0.462, "B3LYP-D4_bond_length_Å": 0.973}, "ωB97M-V_levels_eV": {"highest filled": -13.354, "lowest empty": 0.156}, "ωB97M-V_dipole_D": 2.11, "ωB97M-V_SMD_solvation_energy_kJ_per_mol": -1971.8, "B3LYP-D4_zero_point_energy_kJ_per_mol": 400.5, "B3LYP-D4_symmetric_stretch_of_the_bonds_to_the_centre_cm⁻¹": 475, "symmetry_number": 24, "searched": {"relaxations by the learned potential": 264, "constitutions ranked by DFT": 7, "forms that DFT began to relax": 2}, "its_clusters_with_outer_waters": [{"hydrogen_bonds_given_to_the_outer_waters": 12, "hydrogen_bonds_taken_from_them": 1, "ωB97M-V_charge_on_them_e": 1.05, "B3LYP-D4_bonds_to_the_centre_Å": {"H₂O": [1.897, 1.899, 1.904, 1.906, 1.91, 1.936]}, "ωB97M-V_chemical_potential_less_that_with_no_outer_waters_kJ_per_mol": -100.9}, {"hydrogen_bonds_given_to_the_outer_waters": 12, "hydrogen_bonds_taken_from_them": 1, "ωB97M-V_charge_on_them_e": 1.06, "B3LYP-D4_bonds_to_the_centre_Å": {"H₂O": [1.897, 1.903, 1.908, 1.912, 1.913, 1.917]}, "ωB97M-V_chemical_potential_less_that_with_no_outer_waters_kJ_per_mol": -102.1}, {"hydrogen_bonds_given_to_the_outer_waters": 12, "hydrogen_bonds_taken_from_them": 1, "ωB97M-V_charge_on_them_e": 1.04, "B3LYP-D4_bonds_to_the_centre_Å": {"H₂O": [1.903, 1.906, 1.907, 1.907, 1.916, 1.925]}, "ωB97M-V_chemical_potential_less_that_with_no_outer_waters_kJ_per_mol": -100.4}]}, {"species": "C₆H₁₂NO₄⁻", "spin": "singlet", "the_ligands'_movable_protons_are_on": {"alcohol O": 2}, "most_positive_proton": {"on": "O", "ωB97M-V_charge_e": 0.372, "B3LYP-D4_bond_length_Å": 0.985}, "ωB97M-V_most_negative_donor's_charge_e": -0.76, "ωB97M-V_levels_eV": {"highest filled": -7.805, "lowest empty": 1.123}, "ωB97M-V_dipole_D": 12.23, "ωB97M-V_SMD_solvation_energy_kJ_per_mol": -266.5, "B3LYP-D4_zero_point_energy_kJ_per_mol": 498.7, "symmetry_number": 1, "searched": {"relaxations by the learned potential": 440, "constitutions ranked by DFT": 7, "forms that DFT began to relax": 13}, "its_clusters_with_outer_waters": [{"hydrogen_bonds_given_to_the_outer_waters": 0, "hydrogen_bonds_taken_from_them": 7, "ωB97M-V_charge_on_them_e": -0.53, "ωB97M-V_chemical_potential_less_that_with_no_outer_waters_kJ_per_mol": -14.4}, {"hydrogen_bonds_given_to_the_outer_waters": 0, "hydrogen_bonds_taken_from_them": 7, "ωB97M-V_charge_on_them_e": -0.47, "ωB97M-V_chemical_potential_less_that_with_no_outer_waters_kJ_per_mol": -15.6}, {"hydrogen_bonds_given_to_the_outer_waters": 0, "hydrogen_bonds_taken_from_them": 7, "ωB97M-V_charge_on_them_e": -0.48, "ωB97M-V_chemical_potential_less_that_with_no_outer_waters_kJ_per_mol": -11.0}]}, {"species": "[Al(C₆H₁₃NO₄)(OH)(H₂O)₄]²⁺", "spin": "singlet", "coordination_number": 6, "shape": "octahedral", "opposite_each_other": ["H₂O and H₂O", "H₂O and OH", "H₂O and carboxyl O of C₆H₁₃NO₄"], "bonds_to_the_centre": [{"donor": "carboxyl O of C₆H₁₃NO₄", "B3LYP-D4_lengths_Å": [1.879], "ωB97M-V_bond_orders": [0.41]}, {"donor": "OH", "B3LYP-D4_lengths_Å": [1.777], "ωB97M-V_bond_orders": [0.59]}, {"donor": "H₂O", "B3LYP-D4_lengths_Å": [1.943, 1.96, 1.964, 1.971], "ωB97M-V_bond_orders": [0.35, 0.33, 0.34, 0.33]}], "ωB97M-V_charges_e": {"Al": 1.48, "C₆H₁₃NO₄": 0.48, "H₂O, on average": 0.17, "OH": -0.64}, "the_ligands'_movable_protons_are_on": {"amine N": 1, "alcohol O": 2}, "most_positive_proton": {"on": "O", "ωB97M-V_charge_e": 0.45, "B3LYP-D4_bond_length_Å": 0.972}, "ωB97M-V_levels_eV": {"highest filled": -10.724, "lowest empty": 0.454}, "ωB97M-V_dipole_D": 2.82, "ωB97M-V_SMD_solvation_energy_kJ_per_mol": -821.8, "B3LYP-D4_zero_point_energy_kJ_per_mol": 849.1, "symmetry_number": 1, "searched": {"relaxations by the learned potential": 264, "constitutions ranked by DFT": 32, "forms that DFT began to relax": 8}, "other_forms": [{"form": "[Al(C₆H₁₂NO₄)(H₂O)₂]²⁺", "spin": "singlet", "shape": "octahedral", "donors": {"amine N of C₆H₁₂NO₄": 1, "alcohol OH of C₆H₁₂NO₄": 2, "carboxyl O of C₆H₁₂NO₄": 1, "H₂O": 2}, "the_ligands'_movable_protons_are_on": {"alcohol O, bound to the centre": 2}, "free_energy_above_it_with_no_outer_waters_kJ_per_mol": {"ωB97M-V": -14.8, "PBE0-D3(BJ)": -11.4, "r²SCAN-D4": 1.6, "LC-ωPBE-D3(BJ)": -28.4}}, {"form": "[Al(C₆H₁₂NO₄)(H₂O)₃]²⁺", "spin": "singlet", "shape": "octahedral", "donors": {"amine N of C₆H₁₂NO₄": 1, "alcohol OH of C₆H₁₂NO₄": 1, "carboxyl O of C₆H₁₂NO₄": 1, "H₂O": 3}, "the_ligands'_movable_protons_are_on": {"alcohol O": 1, "alcohol O, bound to the centre": 1}, "free_energy_above_it_with_no_outer_waters_kJ_per_mol": {"ωB97M-V": -0.6, "PBE0-D3(BJ)": -1.8, "r²SCAN-D4": 7.9, "LC-ωPBE-D3(BJ)": -10.6}}], "B3LYP-D4_harmonic_wavenumbers_cm⁻¹": "34 46 55 62 71 86 96 118 134 148 156 159 175 188 208 218 232 243 249 256 281 287 294 297 308 316 328 344 356 372 380 400 403 422 442 455 472 487 513 545 584 612 652 673 684 699 714 772 811 821 863 895 897 908 920 982 985 1005 1032 1060 1079 1093 1098 1119 1201 1221 1248 1266 1287 1298 1338 1363 1378 1390 1410 1414 1425 1439 1450 1456 1461 1466 1472 1486 1570 1582 1594 1635 1672 3042 3070 3091 3102 3105 3112 3137 3149 3169 3175 3182 3239 3255 3735 3739 3772 3774 3788 3790 3795 3804 3814", "B3LYP-D4_atoms_Å": "Al 0.000 0.000 0.000; N -2.946 -1.553 -2.586; C -4.341 -1.709 -2.050; C -4.365 -1.724 -0.531; O -3.812 -0.535 0.029; C -2.899 -1.066 -4.011; C -3.301 0.390 -4.119; O -2.444 1.157 -3.273; C -2.086 -2.761 -2.351; C -0.922 -2.399 -1.438; O -0.735 -1.140 -1.300; O -0.254 -3.291 -0.896; H -4.931 -0.864 -2.424; H -4.757 -2.639 -2.460; H -3.775 -2.556 -0.122; H -5.410 -1.859 -0.210; H -1.862 -1.191 -4.346; H -3.555 -1.706 -4.616; H -3.187 0.685 -5.176; H -4.355 0.545 -3.839; H -1.692 -3.124 -3.310; H -2.677 -3.566 -1.901; O 0.975 -1.555 0.701; O -1.461 -0.383 1.222; O 1.657 0.287 -1.029; O -0.757 1.464 -0.666; O 0.842 0.965 1.484; H -2.484 -0.802 -2.035; H -4.363 0.237 -0.173; H -2.764 2.071 -3.249; H 1.022 -1.709 1.658; H 0.672 -2.395 0.260; H -1.389 -1.148 1.815; H -2.364 -0.433 0.791; H 2.239 -0.458 -1.253; H 1.581 0.844 -1.822; H -1.303 1.313 -1.452; H 1.695 1.396 1.308; H 0.293 1.618 1.950", "forms_compared_with_outer_waters": {"about": "Each is from its own search, and as DFT left it. Their free energies are by ωB97M-V and the learned potential's vibrations, and are unsure by about 10 kJ/mol. ", "forms": [{"form": "[Al(C₆H₁₃NO₄)(OH)(H₂O)₄]²⁺", "spin": "singlet", "shape": "octahedral", "donors": {"carboxyl O of C₆H₁₃NO₄": 1, "H₂O": 4, "OH": 1}, "the_ligands'_movable_protons_are_on": {"amine N": 1, "alcohol O": 2}, "free_energy_kJ_per_mol": 0}, {"form": "[Al(C₆H₁₂NO₄)(H₂O)₂]²⁺", "spin": "singlet", "shape": "octahedral", "donors": {"amine N of C₆H₁₂NO₄": 1, "alcohol OH of C₆H₁₂NO₄": 2, "carboxyl O of C₆H₁₂NO₄": 1, "H₂O": 2}, "the_ligands'_movable_protons_are_on": {"alcohol O, bound to the centre": 2}, "free_energy_kJ_per_mol": 10}]}, "its_clusters_with_outer_waters": [{"hydrogen_bonds_given_to_the_outer_waters": 8, "hydrogen_bonds_taken_from_them": 4, "ωB97M-V_charge_on_them_e": 0.4, "B3LYP-D4_bonds_to_the_centre_Å": {"carboxyl O of C₆H₁₃NO₄": [1.929], "OH": [1.823], "H₂O": [1.899, 1.938, 1.94, 1.942]}, "ωB97M-V_chemical_potential_less_that_with_no_outer_waters_kJ_per_mol": -69.0}], "the_first_cluster's_B3LYP-D4_atoms_Å": "Al 0.000 0.000 0.000; N -3.269 -1.603 -2.257; C -4.646 -1.542 -1.660; C -4.589 -1.358 -0.150; O -3.788 -0.251 0.227; C -3.240 -1.321 -3.735; C -3.464 0.153 -4.013; O -2.504 0.901 -3.276; C -2.504 -2.834 -1.883; C -1.207 -2.444 -1.187; O -0.953 -1.199 -1.172; O -0.503 -3.332 -0.668; H -5.159 -0.691 -2.123; H -5.176 -2.465 -1.931; H -4.160 -2.241 0.345; H -5.626 -1.245 0.209; H -2.245 -1.619 -4.088; H -3.999 -1.945 -4.224; H -3.348 0.310 -5.099; H -4.481 0.472 -3.735; H -2.283 -3.424 -2.781; H -3.098 -3.459 -1.206; O 1.027 -1.533 0.606; O -1.365 -0.340 1.333; O 1.350 0.216 -1.376; O -0.951 1.421 -0.633; O 0.973 1.099 1.204; H -2.723 -0.827 -1.831; H -4.146 0.613 -0.107; H -2.806 1.839 -3.164; H 1.219 -1.703 1.567; H 0.648 -2.368 0.231; H -1.312 -1.080 1.994; H -2.289 -0.329 0.961; H 1.879 -0.604 -1.589; H 0.941 0.477 -2.245; H -1.602 1.157 -1.301; H 1.784 0.762 1.682; H 0.448 1.609 1.891; O -0.586 3.802 -1.789; H -0.578 2.904 -1.353; H 0.042 3.736 -2.523; O -1.761 -4.464 1.575; H -1.342 -5.297 1.839; H -1.311 -4.201 0.744; O -3.150 3.417 -2.657; H -2.236 3.693 -2.383; H -3.451 4.070 -3.307; O 0.122 0.589 -3.748; H -0.852 0.751 -3.629; H 0.425 1.219 -4.418; O -2.266 2.975 1.063; H -1.761 2.385 0.422; H -2.078 3.880 0.771; O -1.249 -2.324 3.140; H -1.467 -3.160 2.645; H -1.882 -2.265 3.872; O 0.597 -2.115 -4.062; H 0.853 -2.317 -4.974; H 0.398 -1.148 -4.056; O -4.515 2.271 -0.431; H -3.849 2.600 0.217; H -4.176 2.624 -1.280; O 2.589 -2.009 -2.198; H 1.912 -2.173 -2.903; H 2.466 -2.725 -1.556; O 1.435 -2.030 3.218; H 0.468 -2.171 3.379; H 1.864 -2.881 3.399; O -0.409 2.488 2.990; H -1.182 2.707 2.410; H -0.764 1.914 3.686; O 2.978 0.227 2.706; H 3.774 -0.075 2.243; H 2.534 -0.592 3.016"}], "run_times": ["a search by a learned potential (OrbMol-v2, with a cheap continuum), with single points by B3LYP-D4 in C-PCM water in PySCF, 2 runs (3 to 22 atoms): 18 to 154 s each on 8 vCPUs (AMD EPYC).", "relaxation of the likeliest forms by B3LYP-D4 in C-PCM water, in PySCF, 3 runs (19 to 23 atoms): 181 to 383 s each on 8 vCPUs (AMD EPYC, Intel Xeon).", "a search by a learned potential (OrbMol-v2, with a cheap continuum), with single points and forces by B3LYP-D4 in C-PCM water in PySCF (22 atoms): 209 s on 8 vCPUs (AMD EPYC).", "relaxation of the likeliest forms by B3LYP-D4 in C-PCM water, in PySCF (3 atoms): 17 s on 4 vCPUs (AMD EPYC).", "vibrations by B3LYP-D4 in C-PCM water, in PySCF (3 atoms): 5 s on 4 vCPUs (AMD EPYC).", "def2-TZVPD single points in PySCF, in four functionals in SMD water, and in ωB97M-V also in C-PCM and a vacuum, 5 runs (3 to 23 atoms): 11 to 1,092 s each on 4 vCPUs (AMD EPYC).", "vibrations by B3LYP-D4 in C-PCM water, in PySCF, 4 runs (19 to 33 atoms): 289 to 1,811 s each on 16 vCPUs (AMD EPYC, Intel Xeon).", "a search of outer waters by a learned potential (OrbMol-v2, with a cheap continuum), 8 runs (55 to 75 atoms): 811 to 2,126 s each on 32 vCPUs (AMD EPYC, Intel Xeon).", "relaxation with outer waters by B3LYP-D4 in C-PCM water, in PySCF, 6 runs (55 to 59 atoms): 736 to 1,426 s each on 16 vCPUs (AMD EPYC).", "vibrations with outer waters by B3LYP-D4 in C-PCM water, in PySCF, 17 runs (55 to 75 atoms): 1,519 to 4,591 s each on 32 vCPUs (AMD EPYC, Intel Xeon).", "def2-TZVPD single points in PySCF, in three functionals in SMD water, 3 runs (55 atoms): 827 to 2,255 s each on 16 vCPUs (AMD EPYC).", "a search by a learned potential (OrbMol-v2, with a cheap continuum), with single points by B3LYP-D4 in C-PCM water in PySCF (23 atoms): 289 s on 16 vCPUs (AMD EPYC).", "a search by a learned potential (OrbMol-v2, with a cheap continuum), with single points and forces by B3LYP-D4 in C-PCM water in PySCF, 2 runs (23 to 39 atoms): 237 to 1,256 s each on 16 vCPUs (AMD EPYC).", "def2-TZVPD single points in PySCF, in three functionals in SMD water, 4 runs (59 to 66 atoms): 695 to 1,272 s each on 32 vCPUs (AMD EPYC, Intel Xeon).", "relaxation of the likeliest forms by B3LYP-D4 in C-PCM water, in PySCF (39 atoms): 980 s on 16 vCPUs (AMD EPYC).", "def2-TZVPD single points in PySCF, in four functionals in SMD water, and in ωB97M-V also in C-PCM and a vacuum, 4 runs (30 to 39 atoms): 830 to 2,072 s each on 8 vCPUs (AMD EPYC).", "vibrations by B3LYP-D4 in C-PCM water, in PySCF (39 atoms): 2,013 s on 32 vCPUs (AMD EPYC).", "relaxation with outer waters by B3LYP-D4 in C-PCM water, in PySCF, 2 runs (66 to 75 atoms): 739 to 1,331 s each on 32 vCPUs (AMD EPYC, Intel Xeon).", "def2-TZVPD single points in PySCF, in three functionals in SMD water (75 atoms): 1,181 s on 60 vCPUs (AMD EPYC)."]}